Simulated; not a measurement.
{"formula": "FeRhF6", "space_group": "R-3", "property": "magnetocrystalline anisotropy and orbital moments", "method": {"name": "r²SCAN with spin–orbit coupling, in the projected form, by second variation", "program": "dft", "known_error": "On insulators with first-row d³ or high-spin d⁵ ions in our tests, it missed the measured anisotropy by up to 0.35 meV per magnetic atom. On eight of those in the DFT code, second variation missed by up to 0.13 meV, which was half of that crystal's measured value, and gave the wrong sign for one with a tiny anisotropy. r²SCAN has no unique form for spins that can tilt. On 60 random magnets with small cells, in the DFT code but with older PAW data and coarser k-meshes, the spin–orbit part in its multicollinear form, which we trust less, differed from the projected form's by a median of 21%, and had the other sign for 6. In the projected form, second variation came within 10% of self-consistent runs for 56 of the 58 of those that had both."}, "notes": ["The anisotropy field is 2K/M, the magnetic hardness is √(K/μ₀M²), and the bound on the energy product is for a coercivity as large as that field.", "The anisotropy is for 0 K, and includes the dipolar energy. We haven't tested the orbital moments against measurements.", "The remaining notes are on the crystal's structure and ground state.", "In our tests on five chlorides and bromides, the gap in r²SCAN with a U was up to 1.5 eV too narrow. We have tested no fluoride, whose gap may be several eV too narrow.", "r²SCAN+U can choose the wrong magnetic order, or give one to a crystal that really has none."], "caution": "Some of these results are doubtful; see the notes after them.", "structure": {"cell": {"a": 4.967, "c": 13.601}, "sites": [["Fe", "3a", 0, 0, 0], ["Rh", "3b", 0, 0, 0.5], ["F", "18f", 0.0028, 0.3598, 0.7489]], "relaxed_in": "r²SCAN+U (U = 2.5 eV on Fe)", "starting_structure": "a calculated one from the Alexandria database"}, "values": {"anisotropy_constant_MJ_per_m3": 0.11, "anisotropy_energy_meV_per_magnetic_atom": 0.067, "easy_axis": "c", "direction_is_clear_of_the_known_error": false, "anisotropy_field_T": 0.46, "magnetic_hardness_parameter": 0.62, "bound_on_the_energy_product_kJ_per_m3": 72, "spin_magnetisation_T": 0.6, "orbital_moments_μB": {"spins along c": {"Fe": 0.022, "Rh": 0.014}, "spins along a": {"Fe": 0.022, "Rh": 0.018}}}, "ground_state": {"method": "r²SCAN+U", "program": "dft", "energy_above_hull_meV_per_atom": 22, "magnetic_order": "ferromagnetic"}, "notes_on_the_results": {"notes": ["Spin–orbit coupling is added to the collinear state by second variation. In r²SCAN the spin moments within atomic spheres are Fe 3.98, Rh 0.11, F 0.09 μB. This calculation leaves out the U, so its moments and gap differ from the ground state's. Without spin–orbit coupling, and on a rough k-mesh, the gap is about 1.2 eV.", "The easy axis comes out as c. Spins at right angles to it, along a, cost 0.067 meV per magnetic atom more, so K = 0.110 MJ/m³. In our tests on insulators semilocal functionals have missed by as much as this K, so which direction is easiest is in some doubt.", "In meV per magnetic atom, the energy along a less that along c is made of +0.072 from spin–orbit coupling in second variation and −0.005 from the dipolar fields between the atoms (without a sample's shape). Half the change in each element's spin–orbit energy is Fe −0.014, Rh +0.091, F −0.018. That splits what two elements cause together equally between them, and would add up to the first part if second order were exact.", "Orbital moments are means over a site's atoms, projected on orthogonalised (Löwdin) atomic orbitals, in second variation, and positive where parallel to the atom's spin.", "The dipolar part is summed over the spin density of the run without spin–orbit coupling. It leaves out each atom's field on itself, taking an atom to be all the points that lie nearest to it. With touching spheres as the atoms, it would be −0.006 meV per magnetic atom, in place of −0.005.", "In its projected form, r²SCAN sees the spin density only along the direction that is being tested, so a tilt of the spins away from that direction has no exchange field.", "The finest k-mesh has 784 points, with a smearing of 0.05 eV. The directions are compared by their free energies at that smearing. The PAW data and the cutoff, of 627 eV, are the defaults of the DFT code."]}, "run_times": {"this_property": ["r²SCAN single point (8 atoms, 98 k-points, spin-polarised): 8 s on 4 vCPUs (Intel Xeon).", "NumPy and SciPy, dipolar sum over the spin density: 4 s on 4 vCPUs (Intel Xeon).", "r²SCAN single point with force-theorem magnetic anisotropy, continued from the converged state, 2 runs (8 atoms, 98 k-points, spin-polarised): 18 s and 54 s (784-point k-mesh for the non-self-consistent bands) on 4 vCPUs (Intel Xeon).", "Together these used 5.6 vCPU-minutes."]}}